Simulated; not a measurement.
{"formula": "CsAg(NO3)2", "space_group": "C2/m", "property": "Seebeck coefficient against doping and temperature", "of": {"carriers": "holes"}, "method": {"name": "Boltzmann equation at a constant relaxation time, on HSE06's bands with spin–orbit coupling, as our own script fitted them to its levels and r²SCAN's", "program": "The DFT code and BoltzTraP2 26.3.1", "known_error": "In our only tests with gaps over 1 eV in r²SCAN, on three oxides and TiCoSb, whose gaps reach 2.2 eV, it fell short of all 14 measured coefficients, typically by a third. Our checks add no k-points between the lines that a note describes, so a value can occasionally be off by several times what they show, above all where many bands cross near an edge, as in a supercell."}, "notes": ["Each mass is that of one parabolic band with as many holes and the same conductivity or Seebeck coefficient.", "While one sign of carrier conducts, the coefficient depends on how the relaxation time changes with energy, and not on its length. The second set of values has scattering in proportion to the density of states, which in doped crystals missed measurements by more, nearly always falling short, and sometimes had the wrong sign.", "Doping only moves the Fermi level in the static crystal's bands, which is crude at 10²¹ per cm³. Phonon drag and polarons are left out, and whether the crystal can be so doped or so heated isn't calculated.", "The remaining notes are on the crystal's structure and ground state.", "r²SCAN puts Cu's and Ag's filled d levels too high, so such a compound's gap is typically 0.8 to 1.5 eV too narrow, and can close."], "caution": "Some of these results are doubtful; see the notes after them.", "structure": {"cell": {"a": 20.633, "b": 5.572, "c": 5.496, "beta": 96.13}, "sites": [["Cs", "4i", 0.0905, 0, 0.286], ["Ag", "4i", 0.3213, 0, 0.1796], ["N", "4i", 0.2597, 0, 0.6617], ["N", "4i", 0.4611, 0, 0.2344], ["O", "4i", 0.2186, 0, 0.8127], ["O", "4i", 0.2408, 0, 0.436], ["O", "4i", 0.3196, 0, 0.7322], ["O", "4i", 0.4786, 0, 0.7414], ["O", "8j", 0.0702, 0.3051, 0.7781]], "relaxed_in": "r²SCAN", "starting_structure": "a calculated one from the Materials Project"}, "values": {"net_doping_per_cm3": [1e+18, 1e+19, 1e+20, 1e+21], "seebeck_coefficient_microvolt_per_K": {"300 K": [799, 601, 402, 201], "600 K": [836, 638, 439, 239], "900 K": [855, 657, 458, 258]}, "seebeck_coefficient_with_scattering_by_density_of_states_microvolt_per_K": {"300 K": [792, 593, 395, 195], "600 K": [834, 636, 437, 237], "900 K": [857, 659, 460, 261]}, "seebeck_coefficient_by_axis_microvolt_per_K": {"best conducting": {"300 K": [793, 594, 396, 194], "600 K": [826, 628, 429, 228], "900 K": [847, 649, 450, 250]}, "second": {"300 K": [843, 645, 447, 249], "600 K": [881, 682, 484, 283], "900 K": [885, 687, 488, 287]}, "third": {"300 K": [null, null, null, null], "600 K": [null, null, null, null], "900 K": [null, null, null, null]}}, "conductivity_over_relaxation_time_1e18_per_ohm_m_s": {"300 K": [0.0027, 0.027, 0.27, 2.6], "600 K": [0.002, 0.02, 0.2, 1.9], "900 K": [0.0016, 0.016, 0.16, 1.5]}, "conductivity_over_relaxation_time_by_axis_1e18_per_ohm_m_s": {"best conducting": {"300 K": [0.0071, 0.071, 0.71, 6.8], "600 K": [0.005, 0.05, 0.49, 4.7], "900 K": [0.0037, 0.037, 0.36, 3.5]}, "second": {"300 K": [0.00095, 0.0095, 0.096, 0.99], "600 K": [0.001, 0.01, 0.1, 1.1], "900 K": [0.00096, 0.0096, 0.096, 0.96]}, "third": {"300 K": [null, null, null, null], "600 K": [null, null, null, null], "900 K": [null, null, null, null]}}, "fermi_level_below_the_valence_band_top_eV": {"300 K": [-0.19, -0.13, -0.07, -0.01], "600 K": [-0.42, -0.3, -0.19, -0.06], "900 K": [-0.67, -0.49, -0.31, -0.13]}, "conductivity_mass_in_electron_masses": {"300 K": [10, 10, 10, 11], "600 K": [14, 14, 14, 15], "900 K": [18, 18, 18, 19]}, "seebeck_mass_in_electron_masses": {"300 K": [11, 11, 11, 9.7], "600 K": [7.1, 7.1, 7.1, 6.7], "900 K": [5.5, 5.5, 5.5, 5.2]}, "highest_power_factor_over_relaxation_time_1e10_W_per_m_K2_s": {"300 K": 11, "600 K": 11, "900 K": 9.9}, "doping_at_that_power_factor_per_cm3": {"300 K": 1e+21, "600 K": 1e+21, "900 K": 1e+21}, "seebeck_coefficient_at_that_power_factor_microvolt_per_K": {"300 K": 201, "600 K": 239, "900 K": 258}, "gap_of_these_bands_eV": 4.46}, "ground_state": {"method": "r²SCAN", "program": "dft", "energy_above_hull_meV_per_atom": 0, "magnetic_order": "none"}, "notes_on_the_results": {"notes": ["The holes are so heavy that they may hop rather than move in bands, which the calculation assumes.", "The bands are r²SCAN's, corrected by a fit to HSE06's own levels at 36 k-points. Near the edges the fit misses a point that is left out of it by about 2 meV, on average.", "The bands have a gap of 4.46 eV, against a gap of 3.01 eV in r²SCAN with spin–orbit coupling.", "Within 0.3 eV of their top, the valence bands have maxima at the zone-boundary point k = (0.5, 0.5, 0) (one valley, shared by 2 bands), at the zone-boundary point k = (0, 0, 0.5) (one valley, 0.03 eV lower), at Γ (one valley, 0.10 eV lower), at the zone-boundary point k = (1, 0, 0) (one valley, 0.15 eV lower) and further off at other points. Here k is in the reciprocal axes of the conventional cell. Valleys with a barrier of under 15 meV between them count as one. Where two bands cross, the interpolation can make the crossing look like a valley.", "The sums count the calculated bands' states within 1.2 eV of the band edges, with BoltzTraP2's limit on the Fermi function's argument (fd._FD_XMAX) set to 60. For the second set, our script finds the mean squared velocity at each energy in bins of 0.005 meV, on up to eight randomly shifted k-meshes.", "BoltzTraP2 interpolated the bands from 1,092 k-points that symmetry leaves distinct, and misses further points near the edges by about 1 meV. The crystal's lattice planes lie up to 10.3 Å apart, so each k-point near a band edge was put on a line of 16 across the zone, at right angles to those planes. As a check, the sums were repeated with lines of half as many, and with a Fourier series that is smoother from one line to the next, each time with other random shifts. That changes the given tables of Seebeck coefficients and conductivities by 3% or less, with a coefficient's size taken as at least 86 μV/K and at most 500. The values along an axis are null wherever it conducts under 2% as well as the best, since the fit's errors of a few meV can exceed the bands' own dispersion along it.", "The values without an axis are for grains of all orientations side by side. In so low a symmetry the axes are the conductivity's principal ones, which are found anew at each doping and temperature. It can conduct under 5% as well along the third as it does at best, so the coefficient there is of little use.", "The highest power factor is sought among the dopings of 10¹⁷ to 10²¹ per cm³ that give the coefficient the carriers' own sign, and leave the Fermi level within 0.5 eV of the gap. At 300, 600 and 900 K it is still rising at one of those limits."]}, "run_times": {"this_property": ["r²SCAN+SOC single point with band energies, 4 runs (20 atoms, 36 k-points): from 13 s (bands at 9 k-points) to 50 s (bands at 73 k-points) on 16 vCPUs, summing to 1.8 min.", "Gaussian-process model of a hybrid's correction to the bands, 3 runs: 1 to 2 s each on 4 vCPUs (Intel Xeon), summing to 5 s.", "HSE06+SOC single point with band energies, 3 runs (20 atoms, 15 k-points, light settings): from 37 s (bands at 9 k-points) to 2.3 min (bands at 12 k-points) on 32 vCPUs, summing to 4.0 min.", "r²SCAN+SOC single point with band energies, 10 runs (20 atoms, 36 k-points, bands at 100 k-points): 46 s to 4.2 min each on 16 vCPUs, summing to 15 min.", "BoltzTraP2, band interpolation and Boltzmann transport, 3 runs (20 atoms, 13 bands): from 18 s (550 irreducible k-points) to 27 s (1,092 irreducible k-points) on 4 vCPUs (Intel Xeon), summing to 69 s.", "BoltzTraP2, band interpolation and search for valleys (20 atoms, 13 bands, 98 irreducible k-points): 3 s on 4 vCPUs (Intel Xeon).", "Together these used 6.8 vCPU-hours."]}}